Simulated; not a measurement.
{"formula": "MnIn2IO8", "space_group": "Cmmm", "property": "Bader charges", "method": {"name": "r²SCAN, with Bader's analysis of the density", "program": "our DFT code", "known_error": "In our tests on over 100 crystals, our DFT code's and VASP's mean charges of an element differed by 0.01 e in the median, and by about 0.3 e at most, in perchlorates, where our DFT code's match a calculation with all the electrons."}, "notes": ["A Bader charge is not an oxidation state: in a salt it's usually smaller, and in an alloy it also counts how the atoms share the space.", "Our own script averages the atoms' charges, and gives any maximum of the density on a bond between two like atoms of a non-metal or metalloid to those atoms.", "The values leave out spin–orbit coupling.", "The remaining notes are on the crystal's structure and ground state.", "r²SCAN can choose the wrong magnetic order, or give one to a crystal that really has none."], "caution": "The crystal's structure or ground state is in some doubt; see the notes after the results.", "structure": {"cell": {"a": 6.497, "b": 6.893, "c": 6.415}, "sites": [["Mn", "2a", 0, 0, 0], ["In", "4l", 0, 0.5, 0.2435], ["I", "2d", 0, 0, 0.5], ["O", "4g", 0.2859, 0, 0], ["O", "4h", 0.2894, 0, 0.5], ["O", "8n", 0, 0.1802, 0.2784]], "relaxed_in": "r²SCAN", "starting_structure": "a calculated one from the Alexandria database"}, "values": {"mean_charges_e": {"Mn": 1.86, "In": 2.05, "I": 3.67, "O": -1.2}, "mean_basin_volumes_Å3": {"Mn": 8.7, "In": 11.4, "I": 8.5, "O": 13.0}}, "ground_state": {"method": "r²SCAN", "program": "our DFT code", "energy_above_hull_meV_per_atom": 80, "magnetic_order": "antiferromagnetic"}, "notes_on_the_results": {"notes": ["The remaining notes are on the crystal's structure and ground state.", "Without a U, the gap in r²SCAN of a compound with moments on an open d shell can be several times too narrow."]}, "run_times": {"this_property": ["Our DFT code, r²SCAN single point with Bader charges (24 atoms, 128 k-points, spin-polarised): 44 s on 16 vCPUs (Intel Xeon)."]}}